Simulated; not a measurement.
{"formula": "KTl(HF2)2", "space_group": "I422", "property": "orbital make-up of the electronic states", "method": {"name": "r²SCAN, with Löwdin's projections of the states", "program": "our DFT code", "known_error": "In our tests on 61 crystals, our DFT code and VASP agreed within 0.05 eV on a centre and 1 point on a share nine times in ten, but another choice of orbitals often changes a share by 10 to 60% of itself, and typically moves a centre by 0.1 eV, or by 0.3 for an early metal's d and 0.7 for a metal's p."}, "notes": ["Our DFT code projects the states on free atoms' orbitals, made orthogonal by Löwdin's method, and our own script averages over energy, so counts and shares are approximate.", "A shell's centre is the mean energy of the middle 80% of its filled states, over all its element's atoms, and its marks are the means around their 10% and 90% points. Its count includes its share of the bonds, so a formally empty shell has one too.", "What a shell has below the lowest energy that is counted, as in the 2s bands of N, O and F, is left out, so its count can be short.", "Energies are from the valence-band top, and states are counted down to −12 eV, or −17 for K 3p and Tl 6s. A shell may have gaps between its marks, so its centre is a mean and needn't be a level. Weight in a distant band can pull a mark far out, and the centre too.", "The shares of the highest filled and the lowest empty state are means over any states that are degenerate with them. Those within 0.3 eV can differ, since a flatter band nearby can outweigh that state.", "The rest of the states lies in shells that aren't named, such as most elements' outer s, or in no orbital, as between the atoms. Most metals' empty p shells aren't projected on, so their neighbours' counts and shares take in part of that weight.", "These states are calculated without spin–orbit coupling, which would split Tl 6p.", "The remaining notes are on the crystal's structure and ground state.", "Without spin–orbit coupling, the gap in r²SCAN of a halide of Tl or Pb is typically about 10% too narrow.", "With spin–orbit coupling a gap in r²SCAN is usually too narrow, so it needn't be nearer the real one than the gap without."], "structure": {"cell": {"a": 5.72, "c": 7.056}, "sites": [["K", "2a", 0, 0, 0], ["Tl", "2b", 0, 0, 0.5], ["H", "4d", 0, 0.5, 0.25], ["F", "8j", 0.3592, 0.8592, 0.25]], "relaxed_in": "r²SCAN", "starting_structure": "a calculated one from the Open Quantum Materials Database"}, "values": {"filled_shells": {"K 3p": {"electrons_per_atom": 6.0, "centre_eV": -11.6, "lower_mark_eV": -11.7, "upper_mark_eV": -11.6}, "Tl 6s": {"electrons_per_atom": 1.9, "centre_eV": -2.27, "lower_mark_eV": -4.8, "upper_mark_eV": -0.5}, "Tl 6p": {"electrons_per_atom": 0.4, "centre_eV": -3.53, "lower_mark_eV": -7.2, "upper_mark_eV": -2.4}, "H 1s": {"electrons_per_atom": 0.3, "centre_eV": -6.91, "lower_mark_eV": -7.0, "upper_mark_eV": -6.7}, "F 2p": {"electrons_per_atom": 5.6, "centre_eV": -3.29, "lower_mark_eV": -6.4, "upper_mark_eV": -2.4}}, "shares_within_0.3_eV_of_the_valence_band_top_percent": {"Tl 6s": 55, "F 2p": 43, "Tl 6p": 1, "the rest": 1}, "shares_within_0.3_eV_of_the_conduction_band_bottom_percent": {"Tl 6p": 83, "F 2p": 3, "H 1s": 2, "Tl 6s": 1, "the rest": 12}, "shares_of_the_highest_filled_state_percent": {"Tl 6s": 55, "F 2p": 44, "the rest": 1}, "shares_of_the_lowest_empty_state_percent": {"Tl 6p": 87, "H 1s": 2, "F 2p": 1, "the rest": 10}}, "ground_state": {"method": "r²SCAN", "program": "our DFT code", "energy_above_hull_meV_per_atom": 7, "magnetic_order": "none"}, "notes_on_the_results": {"notes": ["The highest energy at which K 3p holds most of the states is −11.53 eV, and the next band begins 2.30 eV above that."]}, "run_times": {"this_property": ["Our DFT code, r²SCAN single point with density of states (8 atoms, 6×6×6 k-mesh, 14×14×14 k-mesh for the density of states): 10 s on 16 vCPUs (AMD EPYC)."]}}